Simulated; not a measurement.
{"formula": "RaPb2(CO3)2F2", "space_group": "R-3m", "property": "effective masses", "method": {"name": "r²SCAN+rVV10 without spin–orbit coupling or phonons, as the bare bands' conductivity masses, averaged over each edge's carriers at 300 K", "program": "The DFT code and BoltzTraP2 26.3.1", "known_error": "Without spin–orbit coupling, masses in compounds of Tl, Pb, Bi, Po or At can be far off, and in our tests on two lead chalcogenides were about four times the measured ones or more."}, "notes": ["A carrier's mass is the harmonic mean over directions.", "The distance to the next band is the least at one k-point, among the states within 0.1 eV of the edge.", "Spin–orbit coupling on its heavy atoms can change the masses markedly.", "Values are capped at 50 mₑ. A heavier mass is only rough, and the interpolation's noise can make it far too light.", "Coordinates of k are in the reciprocal axes of the conventional cell.", "The remaining notes are on the crystal's structure and ground state.", "Nearly all the compounds of Ra from which the hull is built are copies of like elements' compounds, so a missing competing phase is likelier than usual.", "The gap in r²SCAN+rVV10 is typically 20 to 30% too narrow, by our tests.", "With spin–orbit coupling a gap in r²SCAN+rVV10 is usually too narrow, so it needn't be nearer the real one than the gap without."], "structure": {"cell": {"a": 5.18, "c": 23.477}, "sites": [["Ra", "3a", 0, 0, 0], ["Pb", "6c", 0, 0, 0.2139], ["C", "6c", 0, 0, 0.4326], ["O", "18h", 0.1434, 0.8566, 0.5667], ["F", "6c", 0, 0, 0.3089]], "relaxed_in": "r²SCAN+rVV10", "starting_structure": "a guess, made by putting other elements into another crystal's structure, with its cell estimated from like compounds, by learned potentials and a fit to DFT's volumes"}, "values": {"electron_mass_mₑ": 1.3, "electron_masses_by_direction_mₑ": {"in the ab plane": 1.1, "along c": 2.2}, "electron_density_of_states_mass_mₑ": 4.1, "effective_density_of_conduction_states_at_300_K_per_cm3": 2.1e+20, "conduction_bottom_at": "zone-boundary point k = (0, 0.5, 1)", "distance_to_the_next_conduction_band_eV": 0.63, "hole_mass_mₑ": 1.3, "hole_masses_by_direction_mₑ": {"in the ab plane": 0.9, "along c": "over 50"}, "hole_density_of_states_mass_mₑ": 12, "effective_density_of_valence_states_at_300_K_per_cm3": 9.9e+20, "valence_top_at": "near k = (0.43, 0.15, 0.41)", "distance_to_the_next_valence_band_eV": 0.05}, "ground_state": {"method": "r²SCAN+rVV10", "program": "dft", "energy_above_hull_meV_per_atom": 0, "magnetic_order": "none"}, "notes_on_the_results": {"notes": ["Holes, whose edge lies at a point near k = (0.43, 0.15, 0.41): 0.90 mₑ in the ab plane and 330 along c, with a harmonic mean of 1.35. Their density-of-states mass, with all bands and valleys, is 11.6 mₑ. At the edge's own wavevector, the next band lies 0.36 eV lower. Among the states within 0.1 eV of the edge, that vertical distance falls to about 0.05 eV."]}, "run_times": {"this_property": ["r²SCAN+rVV10 single point with band energies, 2 runs (13 atoms, 49 k-points): 16 s (bands at 1 k-point) and 28 s (bands at 40 k-points) on 4 vCPUs (Intel Xeon).", "r²SCAN+rVV10 single point with band energies, 4 runs (13 atoms, 49 k-points): from 23 s to 41 s (both of those: bands at 320 k-points) on 16 vCPUs (Intel Xeon), summing to 1.9 min.", "BoltzTraP2, band interpolation and Boltzmann transport (13 atoms, 3 bands, 521 irreducible k-points): 5 s on 4 vCPUs (AMD EPYC).", "Together these used 34 vCPU-minutes."]}}